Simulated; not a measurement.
{"formula": "NbAgGa2", "space_group": "P4/mmm", "property": "relaxed structure and formation energy", "method": {"name": "r²SCAN", "program": "dft", "known_error": "On alloys and other crystals with few anions or none in our tests, it missed measured formation enthalpies by 0.05 eV per atom and volumes by 1.5% on average. Its competing phases and elements may have used any of our builds. Put on one zero, their energies agreed within 0.13 meV per atom in nine of ten, but about one magnetic run in fifty ended in another state."}, "notes": ["A learned potential took the relaxation's first steps, and DFT finished it. No distortion of lower symmetry was looked for, except any that an order of spins or orbitals brings, so the crystal may be unstable against one.", "The hull is built from a list of measured and predicted phases of these elements, in the same method. Most of those were relaxed by a learned potential and then loosely by DFT, which in a few left the potential's cell as it was.", "In our tests the cohesive energies of 22 transition metals missed by 0.4 eV per atom on average, and a compound carries its elements' errors in proportion.", "The states at the Fermi level are averaged over about 0.1 eV.", "The formation energy is relative to bcc Nb, fcc Ag and α-Ga.", "Our list of phases has no other structure of this formula, so none was compared."], "structure": {"cell": {"a": 4.136, "c": 3.781}, "sites": [["Nb", "1a", 0, 0, 0], ["Ag", "1c", 0.5, 0.5, 0], ["Ga", "2e", 0, 0.5, 0.5]], "relaxed_in": "r²SCAN", "before_relaxation": {"source": "a calculated one from the Alexandria database", "space_group": "P4/mmm", "cell": {"a": 4.185, "c": 3.798}, "sites": [["Nb", "1a", 0, 0, 0], ["Ag", "1c", 0.5, 0.5, 0], ["Ga", "2e", 0, 0.5, 0.5]]}}, "values": {"formation_energy_eV_per_atom": -0.182, "energy_above_hull_meV_per_atom": 101, "cohesive_energy_eV_per_atom": 3.93, "band_gap_eV": 0.0, "states_at_fermi_level_per_eV_per_atom": 0.23, "unenhanced_sommerfeld_coefficient_mJ_per_K2_per_mol_of_atoms": 0.53, "density_g_per_cm3": 8.74, "volume_Å3_per_atom": 16.17, "magnetic_order": "none", "dimensions_of_bonding": 3, "is_polar": false, "nearest_neighbours_Å": {"Ag–Ga": 2.8, "Nb–Ga": 2.8}, "neighbours": {"Nb": "8 Ga at 2.80 Å and 4 Ag at 2.92 Å [cuboctahedron]", "Ag": "8 Ga at 2.80 Å and 4 Nb at 2.92 Å [cuboctahedron]", "Ga": "4 Nb at 2.80 Å, 4 Ag at 2.80 Å and 4 Ga at 2.92 Å [cuboctahedron]"}, "shortest_distances_of_other_pairs_Å": {"Nb–Nb": 3.78, "Ag–Ag": 3.78}, "lowest_mixture_of_other_formulas": [{"formula": "NbGa2", "space_group": "Pnma", "share_of_atoms": 0.75, "formation_energy_eV_per_atom": -0.378, "structure_is_by_analogy": true}, {"formula": "Ag", "share_of_atoms": 0.25}], "energy_above_that_mixture_meV_per_atom": 101}, "notes_on_the_results": {"notes": ["No lower state came from starting with parallel or opposed spins."]}, "run_times": {"relaxation_and_ground_state": ["The learned potential PET-MAD, first guess at the structure, which DFT may not use (4 atoms): 13 s on 4 vCPUs (AMD EPYC).", "r²SCAN single point, 13 runs: from 4 s (4 atoms, 588 k-points, light settings) to 13 s (8 atoms, 252 k-points, spin-polarised, light settings) on 4 vCPUs, summing to 93 s.", "r²SCAN relaxation (4 atoms, 588 k-points, 6 steps): 8 s on 4 vCPUs (Intel Xeon).", "r²SCAN relaxation (4 atoms, 3,072 k-points, 5 steps): 9 s on 16 vCPUs (Intel Xeon).", "r²SCAN single point with band energies (4 atoms, 686 k-points, bands at 291 k-points): 11 s on 4 vCPUs (AMD EPYC).", "Together these used 11 vCPU-minutes."]}}